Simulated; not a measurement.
{"material": "amorphous Ta₃₅Ti₇Te₅₈ oxide", "nominal_atomic_percent": {"O": 68.5, "Ta": 11.02, "Te": 18.27, "Ti": 2.2}, "how_its_cells_were_made": "The learned potential PET-MAD-S 1.6 cooled 6 melts of about 100 atoms (starting temperature 3600 to 4400 K) at 78 to 96 K/ps, with its pressure corrected to DFT's, to 45% of their starting temperature, and then to 300 K in a few ps. VASP, in r²SCAN+rVV10 without spin, then relaxed each glass's atoms and volume at 0 K. Springs kept the hot anions from pairing. So fast a quench leaves more disorder than a real glass has, and the composition may really crystallise or unmix.", "cell": "Number 6 of 6. One cell's values scatter about the glass's.", "atoms_in_the_cell": {"O": 67, "Ta": 10, "Te": 19, "Ti": 2}, "structure": {"method": "A learned potential's quench, last relaxed in r²SCAN+rVV10 by our DFT code.", "cubic_cell_side_angstrom": 11.418, "positions_angstrom": {"O": [[3.71, 9.18, 4.88], [1.55, 7.32, 5.46], [3.06, 1.38, 11.13], [0.4, 8.53, 1.47], [0.44, 5.37, 3.66], [9.29, 0.14, 2.63], [1.31, 11.06, 0.79], [5.14, 11.04, 0.05], [10.56, 6.43, 8.46], [9.3, 6.37, 3.34], [8.51, 1.83, 10.83], [6.65, 7.54, 11.39], [0.71, 10.73, 7.48], [10.1, 0.07, 9.23], [0.37, 0.94, 5.3], [8.61, 2.2, 8.19], [2.51, 1.15, 8.65], [2.38, 7.0, 2.79], [8.06, 6.6, 9.29], [7.47, 4.44, 2.28], [6.72, 7.21, 2.65], [11.12, 1.49, 11.13], [8.21, 11.2, 7.05], [1.02, 1.78, 2.47], [4.16, 5.57, 9.61], [2.93, 4.45, 4.15], [2.8, 11.09, 6.38], [6.14, 4.73, 11.16], [0.09, 9.42, 10.21], [4.32, 4.43, 6.69], [2.07, 6.3, 8.29], [5.77, 2.12, 0.24], [6.81, 0.42, 1.75], [10.48, 3.8, 9.99], [1.04, 9.71, 4.72], [9.05, 9.13, 4.63], [11.07, 5.79, 0.54], [9.35, 3.67, 4.07], [7.54, 2.26, 5.61], [1.4, 3.51, 0.25], [5.05, 3.17, 9.22], [2.74, 10.08, 10.02], [4.52, 6.78, 0.94], [3.46, 8.35, 7.14], [0.83, 4.76, 6.3], [8.4, 5.93, 0.67], [8.72, 8.79, 1.96], [4.88, 10.48, 2.97], [5.06, 4.98, 2.56], [5.6, 6.76, 7.48], [10.34, 6.9, 6.06], [5.84, 9.67, 6.52], [7.01, 4.22, 7.51], [11.39, 2.05, 8.05], [2.04, 7.42, 10.75], [7.07, 5.1, 4.96], [0.79, 8.41, 7.6], [4.64, 6.47, 4.84], [5.59, 1.67, 3.52], [3.17, 9.15, 1.21], [6.85, 8.06, 5.04], [6.8, 0.36, 9.34], [2.25, 2.58, 6.12], [8.27, 10.56, 11.41], [2.71, 0.3, 3.76], [8.47, 8.55, 7.34], [7.18, 11.11, 4.55]], "Ta": [[1.29, 1.57, 0.63], [10.02, 1.99, 9.56], [0.56, 6.49, 7.05], [1.41, 1.25, 7.16], [6.37, 5.9, 1.32], [7.73, 9.7, 5.85], [5.08, 7.9, 6.09], [1.49, 9.2, 0.2], [5.35, 4.82, 8.06], [1.95, 9.34, 6.35]], "Te": [[4.02, 7.92, 2.33], [8.32, 3.99, 5.78], [4.86, 0.61, 1.74], [4.69, 3.55, 11.03], [0.78, 0.04, 3.72], [8.45, 7.45, 10.95], [4.23, 11.04, 4.78], [3.82, 0.14, 9.82], [4.94, 4.59, 4.42], [8.89, 6.69, 7.46], [3.32, 7.26, 9.37], [10.75, 9.86, 8.56], [1.33, 3.73, 4.76], [9.34, 4.69, 2.41], [0.69, 7.21, 3.64], [9.63, 10.32, 1.29], [7.12, 1.21, 7.63], [7.48, 1.24, 3.49], [0.52, 4.9, 10.66]], "Ti": [[8.2, 7.83, 3.51], [7.19, 0.66, 11.1]]}}, "density": {"method": "The volume that VASP's r²SCAN+rVV10 gave after the learned potential's quench.", "known_error": "It was 4% from the measured density (root mean square) in 45 oxide glasses and dense films.", "g_per_cm3": 6.03}, "thermal_conductivity": {"method": "Calculated by the harmonic theory of Allen and Feldman, in r²SCAN+rVV10 without spin, by our plane-wave PAW DFT code. That relaxed the cell's atoms again at its volume, to 0.003 eV/Å, and found its force constants by perturbation theory, at 500 eV and Γ. They were interpolated to 4×4×4 wavevectors, with the long-ranged forces of the Born charges. A mode's diffusivity sums its couplings to the others by the heat flux, and we gave that sum's delta function a Gaussian's standard deviation of 1 meV, which is four spacings of the lower half of the modes. The modes have Bose–Einstein statistics, and the structure is frozen at every temperature. Anharmonicity, the long free paths of sound waves, any electrons' heat and a film's interfaces are left out.", "known_error": "It usually reads low, and it failed its check on films. For about 55 bulk oxide glasses at room temperature, it gave a median 0.8 of the measured value, and 0.65 to 1.1 for eight in ten. About a quarter of those were measured as diffusivities, which we multiplied by our own heat capacities. For 19 oxide and nitride films the median was 0.8 too, but that range was 0.5 to 1.6, and it predicted the changes between one laboratory's films no better than assuming none. In–Zn and In–Ga–Zn oxides read 0.45 to 0.75, and no oxide of Hf or Zr could be checked. Other temperatures are nearly unchecked, and the cold values can be much lower still, as Si₃N₄'s was at 100 K.", "at_300_k_w_per_m_k": 0.524, "along_x_y_and_z_at_300_k_w_per_m_k": [0.446, 0.522, 0.604], "by_temperature_w_per_m_k": {"100 K": 0.28, "150 K": 0.373, "200 K": 0.439, "250 K": 0.488, "300 K": 0.524, "400 K": 0.571, "500 K": 0.598, "600 K": 0.614}}, "dielectric_response": {"method": "Perturbation theory in r²SCAN+rVV10 by our DFT code, on a shifted 2×2×2 mesh, with the ions' part from the harmonic modes at Γ. One soft mode can dominate that part in a cell.", "known_error": "These weren't themselves checked against measurements. In 356 oxide cells both constants were a median 2% above those of a method in VASP, whose static constant erred by about 25% against measured oxides. That one was 1.6 to 1.8 times too high for five of nine films with much La or Zr, and only 0.4 to 0.6 of the four highest measured constants, those of Nb₂O₅, SrTa₂O₆, LaLuO₃ and a bismuth borate.", "electronic_dielectric_constant": 4.41, "static_dielectric_constant": 18.5, "mean_born_charges_e": {"O": -2.32, "Ta": 6.17, "Te": 4.4, "Ti": 4.97}}, "run_times": ["r²SCAN+rVV10 relaxation, perturbation theory with a field and Allen–Feldman sums in our DFT code (98 atoms): 676 s on 16 vCPUs (AMD EPYC)."]}